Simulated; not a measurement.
{"formula": "Rb2NiPt2Se4", "space_group": "Fmmm", "property": "electric field gradients and quadrupole couplings", "method": {"name": "r²SCAN+rVV10", "program": "our DFT code", "known_error": "In our tests on 74 crystals, 83 quadrupole couplings of various elements lay typically 10% from the measured ones, and within 25% four times in five, though small ones can be far off."}, "notes": ["The gradients are for atoms at rest. Vzz is the tensor's principal value of largest size. A coupling is the size of eQVzz/h, for the isotope's tabulated quadrupole moment Q (Stone, IAEA, INDC(NDS)-0833, 2021).", "Spin–orbit coupling is left out, which can move the gradients at and beside Pt. In our tests it moved some heavy elements' by next to nothing, and Bi's in Bi₂Se₃ by over half.", "The gradient at Ni is less sure than the known error says. In our repeats of gradients over 0.3 × 10²¹ V/m² that passed our other checks, our DFT code's and VASP's sizes differed by over a quarter at 17 of 48 sites of Ni and 12 of 44 of Ir, against 4% of all others."], "caution": "Some of these results are doubtful; see the notes after them.", "structure": {"cell": {"a": 6.64, "b": 10.534, "c": 13.415}, "sites": [["Rb", "8i", 0, 0, 0.3532], ["Ni", "4a", 0, 0, 0], ["Pt", "8e", 0.25, 0.25, 0], ["Se", "16m", 0, 0.1634, 0.1175]], "relaxed_in": "r²SCAN+rVV10", "starting_structure": "a calculated one from the Open Quantum Materials Database"}, "values": {"sites": {"Rb": {"Vzz_1e21_V_per_m2": -3.61, "asymmetry": 0.03, "Vzz_axis": "along b (towards a neighbouring Se)", "isotope": "87Rb", "quadrupole_coupling_size_MHz": 11.6, "highest_NQR_line_MHz": 5.82}, "Ni": {"Vzz_1e21_V_per_m2": -12.8, "asymmetry": 0.3, "isotope": "61Ni", "quadrupole_coupling_size_MHz": 50.3, "highest_NQR_line_MHz": 25.5}, "Pt": {"Vzz_1e21_V_per_m2": null}, "Se": {"Vzz_1e21_V_per_m2": -8.1, "asymmetry": 0.88}}}, "ground_state": {"method": "r²SCAN+rVV10", "program": "our DFT code", "energy_above_hull_meV_per_atom": 13, "magnetic_order": "none"}, "notes_on_the_results": {"notes": ["In 10²¹ V/m², Vzz comes out as −8.75 (asymmetry 0.62) at Pt. That isn't given as a value, since it's what is left of large parts that cancel, on which our codes have disagreed.", "Where the asymmetry is near 1, Vzz's sign and axis say little.", "The remaining notes are on the crystal's structure and ground state.", "At its size, the gap in r²SCAN+rVV10 is typically 20 to 40% too narrow, by our tests, and can be under half the real one."]}, "run_times": {"this_property": ["Our DFT code, r²SCAN+rVV10 single point with electric field gradients (9 atoms, 189 k-points): 38 s on 4 vCPUs (Intel Xeon)."]}}